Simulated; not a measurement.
{"formula": "Pd2GeSb", "space_group": "P2_1/c", "property": "Mössbauer parameters", "of": {"nucleus": "121Sb"}, "method": {"name": "r²SCAN", "program": "dft", "known_error": "In our tests its isomer shifts missed 16 measured ones by 0.5 mm/s on average, and its quadrupole couplings missed 83 measured ones of various elements, three of them Sb's, by 10% in the median."}, "notes": ["The parameters are for atoms at rest. Velocities are for the γ ray of 37.13 keV. The coupling is eQVzz, for the ground level's tabulated quadrupole moment Q of −543 mb (Stone, IAEA, INDC(NDS)-0833, 2021).", "The isomer shift is against InSb, from the density at the nucleus by a straight line that is fitted to the measured shifts of 16 sites. In our tests that line put InSb itself at +0.47 mm/s, and not at zero. How well it ranks similar crystals hasn't been tested.", "Spin–orbit coupling is left out, which can move the gradients at and beside Sb. In our tests it moved some heavy elements' by next to nothing, and Bi's in Bi₂Se₃ by over half.", "Where the asymmetry is near 1, the signs and Vzz's axis say little."], "caution": "The crystal's structure or ground state is in some doubt; see the notes after the results.", "values": {"sites": {"Sb": {"isomer_shift_mm_per_s": -0.97, "quadrupole_coupling_mm_per_s": 2.76, "Vzz_1e21_V_per_m2": 6.29, "asymmetry": 1.0}}}, "structure": {"cell": {"a": 7.714, "b": 6.699, "c": 5.712, "beta": 91}, "sites": [["Pd", "4e", 0.1031, 0.1977, 0.0027], ["Pd", "4e", 0.3491, 0.7264, 0.5147], ["Ge", "4e", 0.118, 0.5725, 0.8044], ["Sb", "4e", 0.3699, 0.0914, 0.7224]], "relaxed_in": "r²SCAN", "starting_structure": "a calculated one from the Alexandria database"}, "ground_state": {"method": "r²SCAN", "program": "dft", "energy_above_hull_meV_per_atom": 46, "magnetic_order": "none"}, "notes_on_the_results": {"notes": ["At Sb the asymmetry is so near 1 that the quadrupole coupling and Vzz have no sign.", "By Löwdin's projections, Sb's valence shell holds 1.70 s and 3.25 p electrons, of which the p orbital along the axis of Vzz holds 1.04 electrons, and the two across it 1.11 each on average. These counts move charge from anions to cations, so they compare only between sites with like neighbours, and to about 0.03 electron. In our tests an imbalance of under 0.2 electron followed the gradient poorly. In a few test crystals an s electron was worth about −19 mm/s of shift, and a p electron +1.", "The remaining notes are on the crystal's structure and ground state.", "Started from a learned potential's guess instead, DFT relaxes the crystal into another form, with space group P2_1/c and 18.76 Å³ per atom, which is 9 meV per atom lower, and which the energy above the hull doesn't count."]}, "run_times": {"this_property": ["r²SCAN single point with electric field gradients, 2 runs (16 atoms): 35 s (280 k-points) and 69 s (672 k-points) on 16 vCPUs (Intel Xeon).", "r²SCAN single point (16 atoms, 280 k-points): 38 s on 16 vCPUs (Intel Xeon).", "Together these used 38 vCPU-minutes."]}}